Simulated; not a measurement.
{"fragment": "CH3O", "formula": "CH3O", "covered_by": "CH2CHCHCH2*, 2 in the cell, or 1.8 a nm²", "face": "Mo(110)", "about": "Part of a network of reactions for the thermal atomic layer deposition of Mo on itself. The slab was cut from the crystal at rev-vdW-DF2's lattice (a = 3.149 Å), and is 6.7 Å thick, with its lowest 50% of atoms held. In rev-vdW-DF2's tests of this slab with Cl, CO and an adatom, a finer k-mesh than the energies' moved an energy of adsorption by up to 0.03 eV (1.5%), a wider cell (where the site was the same) by 0.02 eV (0.8%), and more held layers by 0.02 eV (0.9%), where the percentages are of those energies' mean size. ", "method": "Plane-wave PAW DFT in our DFT code. rev-vdW-DF2 made the structures and vibrations, from starts that learned potentials proposed, and r²SCAN+rVV10, optB88-vdW and RPBE are single points on those structures. optB88-vdW is close kin to rev-vdW-DF2, so their agreement shows little. RPBE has no dispersion, so it binds large fragments too weakly, to the slab and to each other. A star marks what is adsorbed. Energies are electronic, with no zero-point energy unless they say so. PET-MAD ran with D3 dispersion. The slab is Mo64, with its lowest 32 atoms held, in a cell of 1.12 nm² by 22.5 Å, with a dipole correction. Its k-mesh is 2×2 shifted for structures and 3×3 for energies, which are extrapolated from a Gaussian smearing of 0.2 eV. Each energy had a search for lower electronic states. rev-vdW-DF2's also tested for a magnet, and the other methods have spin only where it found one. In a bond or a structure the slab's atoms are marked (s) and the layer's (l), and z is from the slab's highest atom under the layer alone. Atoms count as bonded within 1.22 times the sum of their covalent radii plus 0.1 Å, and hollows of different stacking aren't told apart. Wavenumbers are with the slab held still, so by the reduced mass the stretch of a bond to one of its atoms is too low, by up to about half where that atom is much the lighter. The layer is held still too, so the stretch of a heavy atom's bond to one of its light atoms can be several times too low. The layer's copies are spectators, and whatever the equation names is added to them. Every structure has that same count, which stay whole on the slab but are arranged anew, and its energy is taken against the layer alone, as its own search arranged it, which needn't be the lowest way. What is added can squeeze the spectators into the rest of a small cell, which can cost more than on a wide face at this coverage. Only a metal atom that is added, bare or in a complex, may bond to spectators, and not if one of its ligands is their like. Any other bond to one counts as another species, and so as another step. Whether such a layer would form, or last at a process's temperature, isn't tested here.", "the_layer_alone_in_rev-vdW-DF2": {"copies_by_their_bonds": {"C to 2 Mo (×4); H to 1 Mo": 1, "C to 1 Mo; C to 2 Mo (×2); C to 3 Mo; H to 1 Mo (×2)": 1}}, "known_errors": ["Against 9 binding energies of H, O and small molecules on Ru, Rh and Ir, derived from measurements, the mean absolute error was 0.33 eV (29% of the mean size) in rev-vdW-DF2, 0.49 (43%) in r²SCAN+rVV10, 0.33 (29%) in optB88-vdW and 0.29 (25%) in RPBE. In rev-vdW-DF2, all of them were too strong. RPBE's error is mostly that of NH₃ and two alkanes, which it binds too weakly or not at all. In rev-vdW-DF2, 7 differences between them of over 0.2 eV (0.61 on average) were 25% off, and 100% had the right sign. So rev-vdW-DF2 missed our pass mark (0.2 eV and 25%, with differences under 50% off and 85% right in sign). Trends between faces are barely tested. No measured case had a halogen, a precursor or a large ligand, or was on Mo or a compound.", "That check is of clean faces. Among spectators only two values were checked, water's binding among O on Ru and CO's barrier to burning among O on Rh (with 0.44 of a layer, against the measured 0.5), and the mean absolute error was 0.18 eV (20% of the mean size) in rev-vdW-DF2, 0.33 (37%) in r²SCAN+rVV10, 0.18 (21%) in optB88-vdW and 0.27 (30%) in RPBE. These are too few for a pass.", "A lower arrangement may exist. A fragment that is no step's reactant has seldom had such a start.", "Of 161 random states and tops on covered faces, a search twice as long from another seed found one lower by over 0.1 eV for 29 (18%), by 1.12 eV at most, and only a higher one for 25. It found one for 1 of the 2 that had none.", "In 14 random cases with no spin in the narrower cells, VASP's r²SCAN+rVV10 gave the saddles' heights over their two ends within 0.008 eV of this program's on average (1.0% of their mean size), and 0.04 eV at worst."], "search": "The learned potential PET-MAD relaxed 72 starts, and then 32 changes to the lowest. Some were set aside, as it bonded to a spectator (2 starts); it broke up (1 start); a spectator broke up (1 start). Another learned potential relaxed the lowest again. DFT relaxed 4 of the proposed structures.", "reaction": "CH4(g) + H2O(g) → CH3O* + 1.5 H2(g)", "its_energy_eV": {"covered": {"rev-vdW-DF2": -0.39, "r²SCAN+rVV10": -0.39, "optB88-vdW": -0.53, "RPBE": 0.44, "range": "0.97 eV, 222% of their mean size (0.14 eV without RPBE)", "signs": "differ, but only by RPBE's"}, "clean": {"rev-vdW-DF2": -0.54, "r²SCAN+rVV10": -0.57, "optB88-vdW": -0.63, "RPBE": 0.31}}, "rise_from_the_clean_face_eV": {"rev-vdW-DF2": 0.15, "r²SCAN+rVV10": 0.18, "optB88-vdW": 0.1, "RPBE": 0.13, "range": "0.08 eV, 57% of their mean size (0.08 eV without RPBE)", "signs": "agree"}, "in_rev-vdW-DF2": {"bonded": "O to 3 Mo", "bonded_on_the_clean_face": "O to 3 Mo", "bonds_to_the_slab_Å": {"O5–Mo(s)": [2.13, 2.22, 2.23]}, "own_bonds_Å": {"C1–H2": 1.1, "C1–H3": 1.1, "C1–H4": 1.1, "C1–O5": 1.44}, "bader_charge_e": -0.64, "bader_charges_e": {"C1": 0.46, "H2": 0.01, "H3": 0.02, "H4": 0.02, "O5": -1.16}, "work_function_eV": {"the_layer_alone": 3.87, "with_it": 3.52}, "wavenumbers_cm-1": "111 113 151 286 301 334 985 1127 1128 1399 1424 1428 2908 2984 2990", "to_the_nearest_spectators_Å": ["H2–H(l) 2.84", "H4–H(l) 3.22"], "structure_Å": "C1 0.00 0.00 2.73; H2 -0.85 0.57 3.15; H3 0.95 0.44 3.08; H4 -0.06 -1.06 3.04; O5 -0.05 0.07 1.30; Mo(s) 1.26 -0.85 -0.12; Mo(s) 0.24 1.79 -0.08; Mo(s) -1.54 -0.74 -0.13; H(l) -2.06 3.05 2.49; H(l) -3.01 -2.25 2.53"}, "run_times": ["a search for a fragment's layers with the learned potential PET-MAD (114 atoms): 840 s on 16 vCPUs (AMD EPYC).", "anneals by molecular dynamics, and relaxations with a learned potential, and not DFT (84 atoms): 120 s on one shared H100.", "relaxations with a learned potential, and not DFT, 2 runs (84 to 89 atoms): 1 to 2 s each on one shared H100.", "rev-vdW-DF2 relaxation of a slab in our DFT code, 9 runs (84 to 89 atoms): 75 to 289 s each on 16 vCPUs (AMD EPYC, Intel Xeon).", "rev-vdW-DF2 single point on a slab in our DFT code, with a search for lower electronic states, 4 runs (84 to 89 atoms): 33 to 630 s each on 16 vCPUs (AMD EPYC, Intel Xeon).", "a search for a fragment's poses with the learned potential PET-MAD (69 atoms): 102 s on 16 vCPUs (AMD EPYC).", "a search for a fragment's poses among spectators with the learned potential PET-MAD (89 atoms): 432 s on 16 vCPUs (AMD EPYC).", "r²SCAN+rVV10 single point on a slab in our DFT code, with a search for lower electronic states, 2 runs (84 to 89 atoms): 141 to 206 s each on 16 vCPUs (AMD EPYC).", "optB88-vdW single point on a slab in our DFT code, with a search for lower electronic states, 2 runs (84 to 89 atoms): 70 s each on 16 vCPUs (AMD EPYC, Intel Xeon).", "RPBE single point on a slab in our DFT code, with a search for lower electronic states, 2 runs (84 to 89 atoms): 57 to 131 s each on 16 vCPUs (AMD EPYC, Intel Xeon).", "rev-vdW-DF2 force constants of an adsorbate by finite differences in our DFT code (89 atoms): 627 s on 16 vCPUs (Intel Xeon)."]}